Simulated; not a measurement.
{"formula": "Mn9Fe2N8", "space_group": "C2/m", "property": "altermagnetism and spin splitting", "method": {"name": "r²SCAN", "program": "dft", "known_error": "Its classing of a given order agreed with a second analysis for all 137 antiferromagnets in our tests, so it is as sure as the calculated order and structure."}, "notes": ["The remaining notes are on the crystal's structure and ground state.", "r²SCAN can give a metal moments that are too large, or that the real one lacks, and can choose the wrong order.", "r²SCAN's large moments on Mn made several metals' volumes over 5% too large in our tests.", "r²SCAN puts the magnetic metals Cr, Fe and Co too low in energy beside many of their compounds, so this crystal's energy above the hull may be too high."], "values": {"is_altermagnet": false, "largest_spin_moment_within_a_sphere_μB": 3.38}, "structure": {"cell": {"a": 14.642, "b": 4.161, "c": 6.494, "beta": 105.73}, "sites": [["Mn", "2a", 0, 0, 0], ["Mn", "4i", 0.0986, 0, 0.4694], ["Mn", "4i", 0.1801, 0, 0.919], ["Mn", "4i", 0.3511, 0, 0.7943], ["Mn", "4i", 0.4553, 0, 0.277], ["Fe", "4i", 0.2737, 0, 0.341], ["N", "4i", 0.0452, 0, 0.7345], ["N", "4i", 0.1367, 0, 0.1893], ["N", "4i", 0.3179, 0, 0.0809], ["N", "4i", 0.4011, 0, 0.5403]], "relaxed_in": "r²SCAN", "starting_structure": "a calculated one from the Materials Project"}, "ground_state": {"method": "r²SCAN", "program": "dft", "energy_above_hull_meV_per_atom": 59, "magnetic_order": "antiferromagnetic"}, "notes_on_the_results": {"notes": ["In the calculated order, spins are opposed in all of the Fe–Mn3 pairs at 2.71 Å and in none of the Fe–Mn4 pairs at 2.75 Å. An element's sites are numbered as they come in the structure. The real crystal's pattern can be another.", "It isn't an altermagnet, since a translation takes one spin's atoms to the other's, which makes the two spins' bands the same at every k-point. None of the orders that were searched is one."]}}